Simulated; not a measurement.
{"formula": "FeNi9Pt2", "space_group": "P4/mmm", "property": "plasma frequency and Fermi velocity", "method": {"name": "r²SCAN", "program": "The DFT code and BoltzTraP2 26.3.1", "known_error": "In our tests on 28 metals, its plasma frequencies missed the measured ones by 13% in the median and were mostly too high, most of all in the magnets Fe and FeSn, at 1.7 and 2.6 times the measured."}, "notes": ["BoltzTraP2 interpolated the bands from 945 irreducible k-points. The sums over the Fermi surface are at 300 K, without spin–orbit coupling. The plasma frequency is Drude's, unscreened. All electrons are taken to have one mean free path λ, which isn't calculated. Correlations that make electrons heavier are left out.", "These are the figures of the magnetic order that is given, and can change much with that order.", "The remaining notes are on the crystal's structure and ground state.", "r²SCAN puts the magnetic metals Cr, Fe and Co too low in energy beside many of their compounds, so one that has been made can seem unstable, most of all where that element is among its competing phases.", "r²SCAN can give a metal moments that are too large, or that the real one lacks, and can choose the wrong order."], "structure": {"cell": {"a": 3.593, "c": 10.73}, "sites": [["Fe", "1a", 0, 0, 0], ["Ni", "1c", 0.5, 0.5, 0], ["Ni", "2e", 0, 0.5, 0.5], ["Ni", "2h", 0.5, 0.5, 0.3268], ["Ni", "4i", 0, 0.5, 0.1578], ["Pt", "2g", 0, 0, 0.3314]], "relaxed_in": "r²SCAN", "starting_structure": "a calculated one from the Alexandria database"}, "values": {"plasma_frequency_eV": 5.53, "rms_fermi_velocity_1e5_m_per_s": 3.74, "resistivity_times_mean_free_path_1e-16_ohm_m2": 8.61, "lowest_plasma_frequency_eV": 5.36, "highest_plasma_frequency_eV": 5.61, "resistivity_times_mean_free_path_along_best_axis_1e-16_ohm_m2": 7.82, "resistivity_times_mean_free_path_along_worst_axis_1e-16_ohm_m2": 10.8, "spin_polarisation_of_current_percent": 56}, "ground_state": {"method": "r²SCAN", "program": "dft", "energy_above_hull_meV_per_atom": 12, "magnetic_order": "ferromagnetic"}, "notes_on_the_results": {"notes": ["The plasma frequency is 5.61 eV in the ab plane and 5.36 along c, with a root mean square of 5.53.", "The resistivity times λ is 7.82 × 10⁻¹⁶ Ω m² in the ab plane and 10.8 along c, with a harmonic mean of 8.61.", "The mean plasma frequency is 4.88 eV for the majority spin and 2.60 eV for the minority spin, which add in squares. In these sums the two spins have 0.15 and 0.81 states per eV and atom, with root-mean-square velocities of 8.43 and 1.91 × 10⁵ m/s. With one relaxation time, the current's spin polarisation is 56%, in favour of the majority spin."]}, "run_times": {"this_property": ["r²SCAN single point with band energies, 10 runs (12 atoms, 600 k-points, spin-polarised): from 16 s (bands at 60 k-points) to 50 s (bands at 320 k-points) on 16 vCPUs (AMD EPYC), summing to 5.3 min.", "BoltzTraP2, band interpolation and Boltzmann transport, 4 runs (12 atoms, 25 bands): from 37 s (156 irreducible k-points) to 43 s (60 irreducible k-points) on 4 vCPUs (AMD EPYC), summing to 2.6 min.", "Together these used 95 vCPU-minutes."]}}